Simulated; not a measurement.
{"formula": "Eu2(C2O4)(HPO3)2·4H2O", "space_group": "P-1", "property": "dielectric response", "method": {"name": "r²SCAN finite displacements for the vibrations and the Born charges, by forces and Berry phases, and HSE06 perturbation theory for the electronic permittivity, at 0 K, in its magnetic order", "program": "dft", "known_error": "In our tests of this method on magnetic insulators in which HSE06 gave a value, most of them with a U, the electronic permittivity was typically 5% from the measured one (12 crystals, whose mean errors reached 10%), and the static one typically 7% (15, many measured at room temperature, whose mean errors reached 21%), but no tested crystal was molecular or hydrogen-bonded."}, "notes": ["Perturbation theory here doesn't take r²SCAN with spin, so the electronic permittivity is HSE06's, on the same structure. In our tests HSE06's electronic permittivity was 5% below the measured one in MnO, but 20 and 51% above it in two compounds of Eu.", "Harmonic stretches of bonds to H lie several per cent above the real ones.", "Any group that turns in the real crystal, and would add to the static permittivity, is held here in one orientation.", "The indices and the reflectance, at normal incidence, hold well below the gap and above the vibrations, and the polarisability is by Clausius and Mossotti's relation. A single permittivity is a mean over directions, and the single index and the reflectance follow from the mean electronic permittivity. The principal indices are listed lowest first, and the birefringence is their spread.", "Tensors have x along a and y in the plane of a and b, and a Born tensor is that of the atom at its site's listed position, with a row for each direction of the field. An element's sites are numbered in the structure's order.", "The listed frequencies are harmonic, at Γ and transverse, with each degenerate set given once. Stability away from Γ wasn't calculated.", "The remaining notes are on the crystal's structure and ground state.", "r²SCAN puts Eu's filled 4f levels too high, which narrows the gap of a compound of divalent Eu or closes it, and its volume can be 5% too small. It also binds trivalent Eu too weakly, by about 0.6 eV for each Eu atom beyond its usual error, in our test against measurement.", "Beside the open 4f shell of trivalent Ce, Eu or Yb, the gap in r²SCAN usually opens at the 4f levels, and was 4 to 8 times too narrow in our tests on five oxides.", "r²SCAN can choose the wrong magnetic order, or give one to a crystal that really has none."], "caution": "Some of these results are doubtful; see the notes after them.", "structure": {"cell": {"a": 6.562, "b": 6.962, "c": 7.596, "alpha": 110.26, "beta": 94.99, "gamma": 90.3}, "sites": [["Eu", "2i", 0.129, 0.2217, 0.4356], ["H", "2i", 0.1775, 0.5174, 0.8258], ["H", "2i", 0.2855, 0.3292, 0.8654], ["H", "2i", 0.3849, 0.7084, 0.2947], ["H", "2i", 0.5552, 0.1604, 0.9413], ["H", "2i", 0.5356, 0.7606, 0.8668], ["C", "2i", 0.0712, 0.9127, -0.0005], ["P", "2i", 0.328, 0.742, 0.4755], ["O", "2i", 0.0686, 0.7642, 0.8472], ["O", "2i", 0.1791, 0.932, 0.149], ["O", "2i", 0.1787, 0.5673, 0.4641], ["O", "2i", 0.1999, 0.936, 0.5339], ["O", "2i", 0.2053, 0.3722, 0.7708], ["O", "2i", 0.4349, 0.2215, 1.0008], ["O", "2i", 0.4775, 0.2385, 0.3951]], "relaxed_in": "r²SCAN", "starting_structure": "a measured one from the Crystallography Open Database"}, "values": {"static_permittivity": 6.51, "electronic_permittivity": 2.55, "ionic_permittivity": 3.95, "refractive_index": 1.6, "principal_refractive_indices": [1.549, 1.606, 1.636], "birefringence": 0.088, "reflectance_below_the_gap": 0.053, "electronic_polarisability_Å3_per_formula_unit": 26.4, "static_permittivity_tensor": [[7.05, 0.9, 0.16], [0.9, 6.91, 0.2], [0.16, 0.2, 5.57]], "electronic_permittivity_tensor": [[2.56, -0.09, 0.09], [-0.09, 2.49, 0.04], [0.09, 0.04, 2.6]], "born_charges_e": [{"site": "Eu", "mean": 4.07, "tensor": [[4.08, 0.03, 0.07], [-0.07, 4.14, 0.27], [0.16, 0.21, 3.97]]}, {"site": "H1", "mean": 0.62, "tensor": [[0.45, -0.26, -0.07], [-0.25, 1.1, 0.12], [-0.14, 0.35, 0.32]]}, {"site": "H2", "mean": 0.65, "tensor": [[0.61, -0.29, 0.29], [-0.24, 0.69, -0.4], [0.32, -0.48, 0.66]]}, {"site": "H3", "mean": -0.24, "tensor": [[-0.29, -0.01, 0.01], [-0.03, -0.21, -0.02], [0, -0.02, -0.22]]}, {"site": "H4", "mean": 0.49, "tensor": [[0.74, -0.02, -0.21], [-0.11, 0.37, 0.05], [-0.08, -0.01, 0.37]]}, {"site": "H5", "mean": 0.5, "tensor": [[0.31, 0.07, 0], [0.07, 0.39, -0.15], [-0.06, -0.03, 0.78]]}, {"site": "C", "mean": 1.66, "tensor": [[0.84, -0.13, 0.6], [-0.08, 0.75, 0.42], [0.68, 0.5, 3.39]]}, {"site": "P", "mean": 3.29, "tensor": [[4.35, -0.23, 0.73], [0.17, 3.42, 0.34], [0.61, 0.05, 2.11]]}, {"site": "O1", "mean": -1.54, "tensor": [[-0.74, 0.24, -0.3], [0.3, -1.2, -0.38], [-0.1, -0.79, -2.67]]}, {"site": "O2", "mean": -1.52, "tensor": [[-1.11, 0.23, -0.34], [0.13, -0.75, -0.21], [-0.72, 0.04, -2.71]]}, {"site": "O3", "mean": -1.93, "tensor": [[-2.07, -0.46, 0.06], [-0.63, -2.81, -0.22], [0, -0.42, -0.92]]}, {"site": "O4", "mean": -1.88, "tensor": [[-2.06, 0.45, 0.18], [0.36, -2.55, -0.11], [0.18, 0.31, -1.04]]}, {"site": "O5", "mean": -1.28, "tensor": [[-0.95, 0.3, -0.17], [0.23, -1.37, -0.04], [-0.12, 0.01, -1.51]]}, {"site": "O6", "mean": -0.99, "tensor": [[-0.97, 0.04, 0.02], [0.09, -0.91, 0.19], [-0.05, 0.17, -1.09]]}, {"site": "O7", "mean": -1.9, "tensor": [[-3.19, 0.04, -0.85], [0.07, -1.07, 0.13], [-0.69, 0.12, -1.45]]}], "infrared_active_frequencies_cm-1": [61, 96, 110, 124, 130, 148, 152, 175, 182, 196, 212, 233, 239, 245, 272, 352, 376, 401, 412, 474, 526, 533, 545, 584, 645, 693, 787, 832, 983, 990, 1014, 1037, 1104, 1358, 1617, 1668, 1672, 2524, 3347, 3509, 3604, 3664], "permittivity_that_each_adds": [0.52, 0.08, 0.05, 0.21, 0.06, 0.05, 0.17, 0.13, 0.12, 0.13, 0.26, 0.65, 0.17, 0.03, 0.26, 0.05, 0.13, 0.12, 0.05, 0.01, 0.01, 0.01, 0.08, 0.11, 0.02, 0.03, 0.01, 0.03, 0.05, 0.02, 0.06, 0.01, 0.13, 0.01, 0.02, 0.05, 0.0, 0.0, 0.02, 0.01, 0.0, 0.01], "other_optical_frequencies_cm-1": [68, 86, 98, 108, 118, 121, 126, 140, 149, 164, 172, 191, 218, 232, 250, 262, 269, 347, 440, 456, 507, 514, 542, 571, 592, 604, 681, 692, 826, 855, 920, 991, 999, 1037, 1040, 1102, 1483, 1619, 1657, 1675, 2523, 3349, 3508, 3612, 3663], "highest_polar_longitudinal_frequency_cm-1": 3679}, "ground_state": {"method": "r²SCAN", "program": "dft", "energy_above_hull_meV_per_atom": 108, "magnetic_order": "ferromagnetic", "kind_of_order_is_decided_in_this_method": false}, "notes_on_the_results": {"notes": ["Of the 3.95 that the ions add to the mean permittivity, 0.65 comes from the vibration at 233 cm⁻¹ (kinetic energy 61% O, 28% Eu and 11% P) and 0.52 from that at 61 cm⁻¹ (87% O). The polar vibrations' mean frequency, weighted by what each adds and taken over inverse squares, is 134 cm⁻¹.", "The lowest optical vibration's kinetic energy is 87% O, and the highest one's 92% H.", "Where the gap without exact exchange is narrow or closed, as it is here, HSE06's electronic permittivity can be far off.", "The structure's symmetry forbids piezoelectricity.", "For comparison, the crystal was relaxed again and calculated wholly in PBEsol, with a U of 8.8 eV on Eu. Its volume there is 1.8% smaller. Its gap on the k-mesh is then 2.79 eV. That gives a mean electronic permittivity of 2.80 and a static one of 6.57, with the lowest vibration at 59 cm⁻¹. That relaxation, and any run in PBEsol with phonons or Berry phases, count in this record's times, but not in its values.", "The remaining notes are on the crystal's structure and ground state.", "Its Eu has a moment of about 6 μB, which marks it as trivalent, or nearly so. The real trivalent ion has no moment in its ground state, since its orbital moment, which is left out here, cancels its spin. r²SCAN also puts its one empty majority-spin 4f level at or just above the Fermi level, which closes any real gap or makes it far too narrow.", "The magnetic order is undecided, since the lowest states are too close to rank with confidence.", "The gap depends on the order: in r²SCAN and on the same k-points, another state, with opposed spins and no net moment, has a gap that is 0.07 eV wider."]}, "run_times": {"this_property": ["r²SCAN finite-difference Γ-point phonons with their ground state, 2 runs (30 atoms, spin-polarised): 82 min (120 k-points) and 13 h (490 k-points) on 16 vCPUs.", "r²SCAN single point with Berry-phase polarisation, 91 runs (30 atoms, 180 k-points, spin-polarised): 28 s to 3.4 min each on 16 vCPUs, summing to 2.1 h.", "HSE06 single point (30 atoms, 36 k-points, spin-polarised): 3.2 min on 16 vCPUs (Intel Xeon).", "HSE06 DFPT permittivity and Born charges with their ground state (30 atoms, 36 k-points, further k-points of its own for the field's response, spin-polarised): 21 min on 32 vCPUs (Intel Xeon).", "PBEsol+U single point, 2 runs (30 atoms, 36 k-points, spin-polarised): 11 to 12 s each on 16 vCPUs.", "PBEsol+U search for the lowest filling of the orbitals (30 atoms, 12 k-points, spin-polarised, light settings): 4.2 min on 4 vCPUs (Intel Xeon).", "PBEsol+U relaxation, 2 runs (30 atoms, spin-polarised): 46 s (120 k-points, 2 steps) and 69 s (36 k-points, 11 steps) on 16 vCPUs (Intel Xeon).", "PBEsol+U single point with band energies, 2 runs (30 atoms, 120 k-points, spin-polarised): 32 s (bands at 140 k-points) and 42 s (bands at 60 k-points) on 16 vCPUs.", "PBEsol+U DFPT Γ-point phonons, permittivity and Born charges with their ground state (30 atoms, 48 k-points, 4×4×4 k-mesh for the field's response in a reduced basis, spin-polarised): 47 min on 16 vCPUs (AMD EPYC).", "Together these used 291 vCPU-hours."]}}